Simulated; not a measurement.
{"step": "Ru(Me-amd)2(CO)2* → Ru(CH3NC(CH3)NCH2)(Me-amd)(CO)2* + H*", "covered_by": "CH3*, 10 in the cell, or 5.9 a nm²", "abbreviations": {"Me-amd": "N,N'-dimethylacetamidinate, C4H9N2"}, "face": "Ru(10-15)", "about": "Part of a network of reactions for the thermal atomic layer deposition of Ru on itself. The slab was cut from the crystal at rev-vdW-DF2's lattice (a = 2.711, c = 4.276 Å), and is 7.2 Å thick, with its lowest 50% of atoms held. It has narrow (0001) terraces, between steps of both close-packed sorts. In rev-vdW-DF2's tests of this slab with Cl, CO and an adatom, a finer k-mesh than the energies' moved an energy of adsorption by up to 0.01 eV (0.6%), a wider cell (where the site was the same) by 0.01 eV (0.6%), and more held layers by 0.13 eV (7.0%), where the percentages are of those energies' mean size.", "method": "Plane-wave PAW DFT in our DFT code. rev-vdW-DF2 made the structures and vibrations, from starts that learned potentials proposed, and r²SCAN+rVV10, optB88-vdW and RPBE are single points on those structures. optB88-vdW is close kin to rev-vdW-DF2, so their agreement shows little. RPBE has no dispersion, so it binds large fragments too weakly, to the slab and to each other. A star marks what is adsorbed. Energies are electronic, with no zero-point energy unless they say so. PET-MAD ran with D3 dispersion. The slab is Ru100, with its lowest 50 atoms held, in a cell of 1.69 nm² by 25 Å, with a dipole correction. Its k-mesh is 2×2 shifted for structures and 2×2 shifted for energies, which are extrapolated from a Gaussian smearing of 0.2 eV. Each energy had a search for lower electronic states. rev-vdW-DF2's also tested for a magnet, and the other methods have spin only where it found one. In a bond or a structure the slab's atoms are marked (s) and the layer's (l), and z is from the slab's highest atom under the layer alone. Atoms count as bonded within 1.22 times the sum of their covalent radii plus 0.1 Å, and hollows of different stacking aren't told apart. Wavenumbers are with the slab held still, so by the reduced mass the stretch of a bond to one of its atoms is too low, by up to about half where that atom is much the lighter. The layer is held still too, so the stretch of a heavy atom's bond to one of its light atoms can be several times too low. The layer's copies are spectators, and whatever the equation names is added to them. Every structure has that same count, which stay whole on the slab but are arranged anew, and its energy is taken against the layer alone, as its own search arranged it, which needn't be the lowest way. What is added can squeeze the spectators into the rest of a small cell, which can cost more than on a wide face at this coverage. Only a metal atom that is added, bare or in a complex, may bond to spectators, and not if one of its ligands is their like. Any other bond to one counts as another species, and so as another step. Whether such a layer would form, or last at a process's temperature, isn't tested here. Each reactant and product is at its lowest found, in a cell of its own with the whole layer. But Ru(Me-amd)2(CO)2* was sought by landing the free molecule, so a lower form may lie behind a barrier. A path may pass through such a form, and the values still count from the given one.", "the_layer_alone_in_rev-vdW-DF2": {"copies_by_their_bonds": {"C to 2 Ru": 4, "C to 3 Ru": 4, "C to 2 Ru; H to 1 Ru": 1, "C to 1 Ru": 1}}, "search": "The learned potential PET-MAD began 18 scans and 40 guesses with the bonds half made, tried tops in 112 further arrangements of the spectators, and refined the lowest. DFT tried 3 of its lowest paths, and a lower one may exist. Moves between sites, of the spectators too, are taken to be faster than the step.", "known_errors": ["Against 15 barriers of small molecules on Ru, Rh, Ir and NiAl, derived from measurements (three are those of functionals that match molecular beams, one of them RPBE), the mean absolute error was 0.41 eV (46% of the mean size) in rev-vdW-DF2, 0.50 (55%) in r²SCAN+rVV10, 0.35 (39%) in optB88-vdW and 0.16 (18%) in RPBE. On average rev-vdW-DF2 put the 7 from the gas 0.56 eV (77%) too low, the 5 splittings on the surface 0.29 eV (31%) too low and the 3 recombinations 0.28 eV (22%) too high. In rev-vdW-DF2, 29 differences between them of over 0.2 eV (0.87 on average) were 58% off, and 86% had the right sign. So rev-vdW-DF2 missed our pass mark (0.2 eV and 25%, with differences under 50% off and 85% right in sign). RPBE met it. Trends between faces are barely tested. No measured case had a halogen, a precursor or a large ligand, or was on Mo or a silicide.", "In all 26 whole reactions that were checked against tabulated enthalpies (of metal halides, carbonyls and RuO₄), all four methods put the way from the gaseous precursor to the film too far uphill, by a mean 1.6 to 1.9 eV a molecule (47% to 57% of the mean size). Their spread doesn't show this error, and how it's shared among the steps is unknown.", "That check is of clean faces. Among spectators only two values were checked, water's binding among O on Ru and CO's barrier to burning among O on Rh (with 0.44 of a layer, against the measured 0.5), and the mean absolute error was 0.18 eV (20% of the mean size) in rev-vdW-DF2, 0.33 (37%) in r²SCAN+rVV10, 0.18 (21%) in optB88-vdW and 0.27 (30%) in RPBE. These are too few for a pass.", "A lower arrangement may exist. A fragment that is no step's reactant has seldom had such a start.", "Of 161 random states and tops on covered faces, a search twice as long from another seed found one lower by over 0.1 eV for 29 (18%), by 1.12 eV at most, and only a higher one for 25. It found one for 1 of the 2 that had none.", "In 14 random cases with no spin in the narrower cells, VASP's r²SCAN+rVV10 gave the saddles' heights over their two ends within 0.008 eV of this program's on average (1.0% of their mean size), and 0.04 eV at worst."], "outcome": "The top is a saddle that was converged on DFT's forces, with a negative curvature along its mode. DFT relaxations from its two sides gave the structures before and after it. Those could stop at 0.05 eV/Å, so either may be a shelf and no true minimum.", "top_above_the_reactants_eV": {"covered": {"rev-vdW-DF2": 1.1, "r²SCAN+rVV10": 1.19, "optB88-vdW": 1.01, "RPBE": 0.98, "range": "0.21 eV, 20% of their mean size (0.18 eV without RPBE)"}, "clean": {"rev-vdW-DF2": 0.73, "r²SCAN+rVV10": 0.82, "optB88-vdW": 0.87, "RPBE": 0.93}}, "top_above_the_free_molecule_eV": {"covered": {"rev-vdW-DF2": -0.92, "r²SCAN+rVV10": -1.46, "optB88-vdW": -1.09, "RPBE": 4.34, "range": "5.80 eV, 297% of their mean size (0.54 eV without RPBE)", "signs": "differ, but only by RPBE's"}, "clean": {"rev-vdW-DF2": -4.94, "r²SCAN+rVV10": -5.62, "optB88-vdW": -4.67, "RPBE": -0.96}}, "rise_of_the_top_from_the_clean_face_eV": {"rev-vdW-DF2": 4.02, "r²SCAN+rVV10": 4.16, "optB88-vdW": 3.59, "RPBE": 5.3, "range": "1.71 eV, 40% of their mean size (0.57 eV without RPBE)", "signs": "agree"}, "entrance": "PET-MAD pressed the molecule through the layer onto the slab and lifted it off in several ways, and DFT relaxed only the highest point of the lowest one or two, with the height of its centre held and springs that keep its bonds from stretching far, which can raise it. A point whose layer then moved by over 0.8 Å is passed over, so the easiest way in may be lower. It lay 3.9 Å from the slab, and at -0.22 eV against the free molecule in rev-vdW-DF2. So no clear barrier over the gas was seen, but the potential may hide one further in. The layer moved by up to 0.8 Å in that relaxation, so a point further in may lie higher.", "rates": {"about": "By transition-state theory, at kT/h over the highest in free energy of the top and the two sides, with no tunnelling, diffusion or count of equivalent paths. Where two fragments meet, a constant is per site, and is to be multiplied by both coverages. The adsorbate's atoms vibrate harmonically on a rigid slab, with imaginary modes and those under 50 cm⁻¹ raised to that, which understates the entropy of what is loosely bound. They leave out the layer's own vibrations and the entropy of its arrangements. The products apart have no energy here, so no rise to them is counted.", "°C": [200, 300, 400], "forward": {"rev-vdW-DF2_zero_point_change_to_the_top_eV": -0.16, "rev-vdW-DF2_prefactor_over_the_top_at_300_°C_per_s": "2.2e+13", "log10_rate_constant_per_s": {"rev-vdW-DF2": [3.3, 5.1, 6.4], "r²SCAN+rVV10": [2.3, 4.3, 5.7], "optB88-vdW": [4.2, 5.9, 7.1], "RPBE": [4.6, 6.2, 7.3], "range": [2.3, 1.9, 1.6], "range_without_RPBE": [1.9, 1.6, 1.4]}}, "from_the_gas": {"about": "Of an ideal gas that is trapped at every collision, and then either leaves or takes this step, on 15 sites a nm². It assumes a free way to where the path begins, which may be a ready hole in the layer, so the real chance may be orders of magnitude lower.", "collisions_per_site_and_s_at_10_Pa": [4500.0, 4100.0, 3700.0], "log10_chance_per_collision_if_the_way_in_is_free": {"rev-vdW-DF2": [-3.0, -4.9, -6.1], "r²SCAN+rVV10": [0.0, -0.3, -2.1], "optB88-vdW": [-1.3, -3.4, -4.9], "RPBE": [-59.0, -51.1, -45.5], "range": [59.0, 50.8, 43.4], "range_without_RPBE": [3.0, 4.6, 4.0]}}}, "in_rev-vdW-DF2": {"apart": {"Ru(Me-amd)2(CO)2*": "Ru to 2 Ru; N to 1 Ru (×3); C to 1 Ru (×3); N to 2 Ru; O to 1 Ru"}, "along_the_path": {"before": {"eV_against_the_top_on_the_structures_mesh": -1.0, "parting_C2–H4_Å": 1.1, "bonded": "Ru to 3 Ru; N to 1 Ru (×4); C to 1 Ru (×2); O to 1 Ru"}, "top": {"eV_against_the_top_on_the_structures_mesh": 0.0, "parting_C2–H4_Å": 1.57, "bonded": "Ru to 3 Ru; H to 1 Ru; N to 1 Ru (×4); C to 1 Ru (×2); O to 1 Ru"}, "after": {"eV_against_the_top_on_the_structures_mesh": -0.69, "parting_C2–H4_Å": 2.65, "bonded": "Ru to 1 Ru; C to 1 Ru (×3); H to 2 Ru; N to 1 Ru (×4); O to 1 Ru"}}, "at_the_top": {"bonds_to_the_slab_Å": {"Ru1–Ru(s)": [2.83, 3.12, 3.14], "H4–Ru(s)": [1.76], "N6–Ru(s)": [2.06], "C7–Ru(s)": [2.17], "N12–Ru(s)": [2.08], "N21–Ru(s)": [2.25], "N27–Ru(s)": [2.12], "C32–Ru(s)": [1.98], "O33–Ru(s)": [2.29]}, "own_bonds_Å": {"Ru1–N6": 2.14, "C2–N6": 1.42, "N6–C7": 1.43, "C7–C8": 1.5, "Ru1–N12": 2.28, "C7–N12": 1.44, "N12–C13": 1.46, "Ru1–N21": 2.29, "C17–N21": 1.47, "N21–C22": 1.4, "C22–C23": 1.51, "C22–N27": 1.31, "N27–C28": 1.47, "Ru1–C32": 1.97, "C32–O33": 1.23, "Ru1–C34": 1.85, "C34–O35": 1.17}, "bader_charge_e": -1.07, "bader_charges_e": {"Ru1": 0.84, "C2": 0.26, "N6": -1.03, "C7": 0.53, "C8": 0.04, "N12": -1.0, "C13": 0.33, "C17": 0.3, "N21": -1.0, "C22": 0.95, "C23": 0.01, "N27": -1.11, "C28": 0.31, "C32": 0.56, "O33": -1.12, "C34": 0.89, "O35": -1.13}, "work_function_eV": {"the_layer_alone": 3.98, "with_it": 3.75}, "wavenumbers_cm-1": "1030i 64 74 94 100 113 123 132 143 157 189 198 212 215 225 230 243 245 258 267 273 291 293 305 319 323 353 372 385 399 410 415 442 454 480 493 498 499 517 532 545 564 576 609 633 644 684 757 788 878 961 989 997 1010 1012 1035 1071 1072 1076 1092 1097 1098 1134 1136 1154 1189 1259 1264 1347 1349 1374 1383 1386 1392 1395 1411 1417 1423 1430 1435 1441 1457 1459 1465 1501 1527 1531 1914 2858 2912 2922 2924 2939 2955 2981 2984 3000 3009 3013 3029 3057 3059 3084 3088 3101", "to_the_nearest_spectators_Å": ["H3–H(l) 1.73", "H29–H(l) 1.85", "H18–H(l) 1.87"], "structure_Å": "Ru1 0.00 0.00 1.38; C2 -0.41 3.25 1.62; H3 -1.45 2.98 1.81; H4 -1.03 3.91 0.34; H5 -0.04 3.92 2.41; N6 0.40 2.10 1.42; C7 1.75 2.06 1.88; C8 2.20 2.89 3.04; H9 1.86 3.93 2.95; H10 3.29 2.91 3.11; H11 1.80 2.48 3.99; N12 2.13 0.67 1.84; C13 2.83 0.17 3.02; H14 3.13 -0.87 2.86; H15 3.75 0.75 3.22; H16 2.19 0.22 3.91; C17 1.31 -2.72 1.78; H18 1.31 -3.78 2.10; H19 1.71 -2.12 2.61; H20 1.99 -2.61 0.92; N21 -0.03 -2.28 1.37; C22 -0.99 -2.62 2.33; C23 -0.57 -2.80 3.77; H24 -1.30 -2.35 4.45; H25 0.40 -2.35 3.98; H26 -0.51 -3.87 4.01; N27 -2.24 -2.83 1.99; C28 -3.16 -3.16 3.08; H29 -4.13 -3.44 2.68; H30 -2.79 -4.01 3.67; H31 -3.30 -2.29 3.75; C32 -1.95 -0.09 1.15; O33 -2.97 -0.09 1.84; C34 -0.37 0.16 3.18; O35 -0.70 0.36 4.28; Ru(s) 0.83 -0.66 -1.56; Ru(s) -1.77 -0.50 -0.78; Ru(s) 2.72 0.38 -0.14; Ru(s) 0.16 5.13 -0.11; Ru(s) 1.54 2.75 -0.17; Ru(s) -0.49 -2.86 -0.76; Ru(s) -2.98 -2.81 0.00; Ru(s) -4.36 -0.37 0.04; H(l) -2.91 2.32 1.17; H(l) -4.71 -3.40 0.92; H(l) 1.78 -5.25 1.05"}}, "notes": ["In RPBE the reactant lies above the free molecule at this structure, so barriers and rates from that state mean little there."], "doubts": ["Some of these results are doubtful; see the notes after them."], "notes_on_the_results": {"doubts": ["In rev-vdW-DF2 1 of 4 starts of Ru(Me-amd)2(CO)2* on the clean face didn't stay as they were. The lowest of those became Ru(Me-amd)(CO)2* + Me-amd*, 0.19 eV below the given state, which may be short-lived."]}, "run_times": ["a search for a fragment's layers with the learned potential PET-MAD (200 atoms): 6,377 s on 16 vCPUs (Intel Xeon).", "anneals by molecular dynamics, and relaxations with a learned potential, and not DFT (140 atoms): 106 s on one shared H100.", "relaxations with a learned potential, and not DFT (140 atoms): 3 s on one shared H100.", "rev-vdW-DF2 relaxation of a slab in our DFT code, 5 runs (140 atoms): 422 to 869 s each on 16 vCPUs (AMD EPYC, Intel Xeon).", "rev-vdW-DF2 single point on a slab in our DFT code, with a search for lower electronic states, 4 runs (140 to 175 atoms): 63 to 2,259 s each on 16 vCPUs (AMD EPYC, Intel Xeon).", "a search for a fragment's poses with the learned potential PET-MAD (135 atoms): 2,408 s on 16 vCPUs (AMD EPYC).", "a search for a step's saddles with the learned potential PET-MAD, 2 runs (135 to 175 atoms): 2,768 to 5,975 s each on 16 vCPUs (Intel Xeon).", "a search for a fragment's poses among spectators with the learned potential PET-MAD (175 atoms): 2,669 s on 16 vCPUs (AMD EPYC).", "rev-vdW-DF2 search for a saddle and its ends in our DFT code, with the learned potential PET-MAD choosing the steps (175 atoms): 4,051 s on 16 vCPUs (Intel Xeon).", "r²SCAN+rVV10 single point on a slab in our DFT code, with a search for lower electronic states, 2 runs (140 to 175 atoms): 306 to 333 s each on 16 vCPUs (AMD EPYC).", "optB88-vdW single point on a slab in our DFT code, with a search for lower electronic states, 2 runs (140 to 175 atoms): 183 to 193 s each on 16 vCPUs (Intel Xeon).", "RPBE single point on a slab in our DFT code, with a search for lower electronic states, 2 runs (140 to 175 atoms): 59 to 265 s each on 16 vCPUs (AMD EPYC, Intel Xeon).", "rev-vdW-DF2 force constants of an adsorbate by finite differences in our DFT code, 6 runs (175 atoms): 1,728 to 5,581 s each on 16 vCPUs (AMD EPYC, Intel Xeon)."]}